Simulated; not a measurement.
{"formula": "C18H11BF2N2O2", "space_group": "P2_1", "property": "Bader charges", "method": {"name": "r²SCAN+rVV10, with Bader's analysis of the density", "program": "our DFT code", "known_error": "In our tests on over 100 crystals, our DFT code's and VASP's mean charges of an element differed by 0.01 e in the median, and by about 0.3 e at most, in perchlorates, where our DFT code's match a calculation with all the electrons."}, "notes": ["Sites are numbered by element in the order of the structure's list, and are given only where an element's atoms differ by 0.05 e or more.", "A Bader charge is not an oxidation state: in a salt it's usually smaller, and in an alloy it also counts how the atoms share the space.", "Our own script averages the atoms' charges, and gives any maximum of the density on a bond between two like atoms of a non-metal or metalloid to those atoms."], "caution": "The crystal's structure or ground state is in some doubt; see the notes after the results.", "values": {"mean_charges_e": {"C": 0.2, "H": 0.1, "B": 2.46, "O": -1.24, "N": -1.43, "F": -0.86}, "charges_of_unlike_sites_e": {"C1": 0.45, "C2": -0.05, "C3": 0.42, "C4": -0.03, "C5": 0.0, "C6": 0.34, "C7": -0.01, "C8": 0.02, "C9": 0.4, "C10": 0.0, "C11": 0.71, "C12": 0.88, "C13": 0.5, "C14": 0.0, "C15": 0.0, "C16": -0.03, "C17": -0.03, "C18": -0.01, "H1": 0.12, "H2": 0.09, "H3": 0.08, "H4": 0.11, "H5": 0.1, "H6": 0.14, "H7": 0.07, "H8": 0.07, "H9": 0.1, "H10": 0.1, "H11": 0.06, "O1": -1.35, "O2": -1.12, "N1": -1.54, "N2": -1.32}, "mean_basin_volumes_Å3": {"C": 10.3, "H": 6.2, "B": 1.1, "O": 14.7, "N": 11.9, "F": 16.3}}, "structure": {"cell": {"a": 7.337, "b": 9.749, "c": 9.728, "beta": 94.12}, "sites": [["C", "2a", 0.0148, 0, 0.3982], ["C", "2a", 0.0458, 0.223, 0.3504], ["C", "2a", 0.0849, 0.6645, 0.7448], ["C", "2a", 0.1095, 0.1193, 0.4396], ["C", "2a", 0.1138, 0.9939, 0.8529], ["C", "2a", 0.1612, 0.8641, 0.9025], ["C", "2a", 0.1631, 0.0869, 0.9596], ["C", "2a", 0.1709, 0.7232, 0.8641], ["C", "2a", 0.2416, 0.0138, 0.0717], ["C", "2a", 0.2685, 0.6553, 0.9748], ["C", "2a", 0.2925, 0.5186, 0.0064], ["C", "2a", 0.3281, 0.7565, 0.0865], ["C", "2a", 0.3378, 0.5865, 0.2508], ["C", "2a", 0.3536, 0.4861, 0.1477], ["C", "2a", 0.38, 0.5541, 0.3884], ["C", "2a", 0.4162, 0.3553, 0.1863], ["C", "2a", 0.4477, 0.4244, 0.4236], ["C", "2a", 0.4671, 0.3252, 0.3225], ["H", "2a", 0.0232, 0.8979, 0.4409], ["H", "2a", 0.0546, 0.0198, 0.7516], ["H", "2a", 0.0938, 0.3274, 0.3479], ["H", "2a", 0.1446, 0.1965, 0.9558], ["H", "2a", 0.2121, 0.1281, 0.5243], ["H", "2a", 0.2953, 0.0475, 0.172], ["H", "2a", 0.3612, 0.6314, 0.4661], ["H", "2a", 0.4232, 0.2774, 0.1075], ["H", "2a", 0.4766, 0.7715, 0.0984], ["H", "2a", 0.4839, 0.4014, 0.531], ["H", "2a", 0.4827, 0.7236, 0.6507], ["B", "2a", 0.2546, 0.4301, 0.7695], ["O", "2a", 0.2569, 0.4158, 0.9223], ["O", "2a", 0.2733, 0.715, 0.2185], ["N", "2a", 0.1016, 0.5266, 0.712], ["N", "2a", 0.2389, 0.8795, 0.0363], ["F", "2a", 0.2286, 0.3007, 0.7152], ["F", "2a", 0.4232, 0.485, 0.7383]], "relaxed_in": "r²SCAN+rVV10", "starting_structure": "a measured one from the Crystallography Open Database"}, "ground_state": {"method": "r²SCAN+rVV10", "program": "our DFT code", "energy_above_hull_meV_per_atom": 261, "magnetic_order": "none"}, "notes_on_the_results": {"notes": ["The basins leave out 2% of the cell, where the density is under 0.001 electrons per bohr³.", "The remaining notes are on the crystal's structure and ground state.", "In our tests on crystals of molecules, so narrow a gap in r²SCAN+rVV10 was typically 25 to 40% narrower than HSE06's, which may itself be too narrow."]}, "run_times": {"this_property": ["Our DFT code, r²SCAN+rVV10 single point with Bader charges (72 atoms, 60 k-points): 79 s on 16 vCPUs (Intel Xeon)."]}}